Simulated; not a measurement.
{"series": "Core levels of the products of the adsorption of the hydrogen halides on bare Si(100), with buckled dimers (p(2×2))", "what_changes": "the halogen", "about": "These values are gathered from the members' own records, and the series may have further members that aren't given here. A pair of members is compared in the methods that have both. The methods disagree on it if two put it in opposite orders, each by more than any stated margin, and it's otherwise too close to tell if one is within that margin. Signs are counted likewise. A percentage is null where the mean size is within the margin. Agreement between methods doesn't show that they're right.", "quantities": [{"quantity": "shift of the named atom's line from the free molecule's, in eV", "methods_and_checks": ["Plane-wave PAW DFT in VASP 6.6.1, as the difference of total energies with and without a core hole, corrected on a surface for the hole's periodic images. Each functional takes the same structure, which r²SCAN+rVV10 in our DFT code relaxed, mostly from a learned potential's proposal. Each element's binding energies are tied to one measured line, so the functionals' agreement on their size shows little, and it's their changes between members that test them. The runs have a frozen core, and on our test molecules r²SCAN's 2p shifts of Al, Si, P and S were on average 6 to 7% larger than all-electron PySCF's, by up to 0.6 eV, and some metals' were off by as large a share or more. A small shift whose initial- and final-state parts nearly cancel can be off by a larger one. A member with unlike atoms of an element gives the sort that its note names. Unless the quantity names an element, that atom can be of another element from one member to the next, as the one that binds comes first. Outside metals each face has its own zero, its vacuum level, so a change of binding energy between faces includes that of their potentials, and spectra wouldn't show it as it stands. Members can differ in their site and coverage, and their own records have the known errors."], "members": [{"member": "HF", "note": "1s of F, bonded to Si of the surface; counted from free HF's F bonded to H", "r²SCAN": -3.67, "HSE06": -3.78, "PBEsol": -3.76}, {"member": "HCl", "note": "2p3/2 of Cl, bonded to Si of the surface; counted from free HCl's Cl bonded to H", "r²SCAN": -3.38, "HSE06": -3.44, "PBEsol": -3.43}, {"member": "HBr", "note": "3d5/2 of Br, bonded to Si of the surface; counted from free HBr's Br bonded to H; its sort is unchecked against measurements", "r²SCAN": -3.19, "HSE06": -3.23, "PBEsol": -3.22}, {"member": "HI", "note": "3d5/2 of I, bonded to Si of the surface; counted from free HI's I bonded to H; its sort is unchecked against measurements", "r²SCAN": -3.0, "HSE06": -3.04, "PBEsol": -3.03}], "agreement": {"margin": 0.1, "all methods": {"on_each_member's_sign": {"agree": 4, "disagree": 0}, "on_each_pair's_order": {"agree": 6, "disagree": 0}}, "HSE06 against r²SCAN": {"on_each_member's_sign": {"agree": 4, "disagree": 0}, "on_each_pair's_order": {"agree": 6, "disagree": 0}, "mean_difference": -0.0625, "mean_absolute_difference_as_percent_of_the_mean_size": 1.9, "mean_absolute_difference_in_changes_between_members_as_percent_of_their_mean_size": 10.5}, "PBEsol against r²SCAN": {"on_each_member's_sign": {"agree": 4, "disagree": 0}, "on_each_pair's_order": {"agree": 6, "disagree": 0}, "mean_difference": -0.05, "mean_absolute_difference_as_percent_of_the_mean_size": 1.5, "mean_absolute_difference_in_changes_between_members_as_percent_of_their_mean_size": 9.1}}}, {"quantity": "shift from the substrate's own line, of a surface atom that the species has changed, in eV", "methods_and_checks": ["Plane-wave PAW DFT in VASP 6.6.1, as the difference of total energies with and without a core hole, corrected on a surface for the hole's periodic images. Each functional takes the same structure, which r²SCAN+rVV10 in our DFT code relaxed, mostly from a learned potential's proposal. Each element's binding energies are tied to one measured line, so the functionals' agreement on their size shows little, and it's their changes between members that test them. The runs have a frozen core, and on our test molecules r²SCAN's 2p shifts of Al, Si, P and S were on average 6 to 7% larger than all-electron PySCF's, by up to 0.6 eV, and some metals' were off by as large a share or more. A small shift whose initial- and final-state parts nearly cancel can be off by a larger one. A member with unlike atoms of an element gives the sort that its note names. Unless the quantity names an element, that atom can be of another element from one member to the next, as the one that binds comes first. Outside metals each face has its own zero, its vacuum level, so a change of binding energy between faces includes that of their potentials, and spectra wouldn't show it as it stands. Members can differ in their site and coverage, and their own records have the known errors."], "members": [{"member": "HF", "note": "2p3/2 of surface Si bonded to 3 Si, and to F of the species", "r²SCAN": 1.3, "HSE06": 1.32, "PBEsol": 1.18}, {"member": "HCl", "note": "2p3/2 of surface Si bonded to 3 Si, and to Cl of the species", "r²SCAN": 0.82, "HSE06": 0.83, "PBEsol": 0.76}, {"member": "HBr", "note": "2p3/2 of surface Si bonded to 3 Si, and to Br of the species; its sort is unchecked against measurements", "r²SCAN": 0.72, "HSE06": 0.74, "PBEsol": 0.67}, {"member": "HI", "note": "2p3/2 of surface Si bonded to 3 Si, and to I of the species; its sort is unchecked against measurements", "r²SCAN": 0.58, "HSE06": 0.6, "PBEsol": 0.54}], "agreement": {"margin": 0.1, "all methods": {"on_each_member's_sign": {"agree": 4, "disagree": 0}, "on_each_pair's_order": {"agree": 5, "disagree": 0, "too_close_to_tell": 1}}, "HSE06 against r²SCAN": {"on_each_member's_sign": {"agree": 4, "disagree": 0}, "on_each_pair's_order": {"agree": 5, "disagree": 0, "too_close_to_tell": 1}, "mean_difference": 0.0175, "mean_absolute_difference_as_percent_of_the_mean_size": 2.0, "mean_absolute_difference_in_changes_between_members_as_percent_of_their_mean_size": 1.3}, "PBEsol against r²SCAN": {"on_each_member's_sign": {"agree": 4, "disagree": 0}, "on_each_pair's_order": {"agree": 5, "disagree": 0, "too_close_to_tell": 1}, "mean_difference": -0.0675, "mean_absolute_difference_as_percent_of_the_mean_size": 7.9, "mean_absolute_difference_in_changes_between_members_as_percent_of_their_mean_size": 11.1}}}]}